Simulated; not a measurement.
{"material": "amorphous La₀.₅Si₀.₅O₁.₀₇N₀.₄₆ on GaN", "family": "amorphous insulators on GaN and silicon carbide", "design": {"channel": "GaN", "host": "La", "guest": "Si", "share": 0.5, "nitrogen": 0.3}, "what": "one periodic stack of amorphous La₀.₅Si₀.₅O₁.₀₇N₀.₄₆ and GaN(0001), with two interfaces", "formula": "Ga120La22H18N142O53Si22", "method": "Quenched from the melt with the learned potential PET-MAD, and partly relaxed in r²SCAN with the channel's inner planes held. The barriers use this stack's line-up, HSE06 edges for the channel, and dielectric-dependent PBE0 edges for the vibrating glass. The channel is two mirrored halves, whose backs are capped with hydrogen and face each other across a gap.", "check_against_measurements": {"summary": "Barriers for holes were compared with 18 photoemission values from three groups, mostly of simple oxides on GaN. A change of insulator within one group's values was 0.63 eV off, against 1.03 eV for predicting no change, but among the metal oxides alone it was hardly better than predicting no change. Barriers for electrons failed the same check (1.6 eV off, no better than no change), and oxynitrides, the interface's own dipole and the other properties are unchecked.", "properties": {"barrier for holes": {"bar": "missed, with an error in a change of 0.63 eV, where 0.5 was allowed and predicting no change gives 1.03", "least_change_taken_as_resolved": "0.65 eV"}}, "failed": {"barrier for electrons": "an error in a change of 1.63 eV, against a bar of 0.50 and 1.60 for predicting no change"}}, "known_limit": "Against 12 measured cases on GaN and SiC, ten of this method's conduction edges were within about 0.8 eV, as often high as low. MgO's was about 3 eV too low, and that of an oxide of Al and Ti 1.5 eV too high. So a change in the barrier for electrons between insulators was no better than predicting none.", "caveats": ["By our own rule, a cell is partly crystallised if its cations' strongest Bragg peak is over half a perfect crystal's. Glassy ones have 0.15 to 0.4 of it, and some lie between.", "The hybrid's gaps of these glasses can miss those of real films by about 2 eV either way. Silica's is 9.9 eV against a measured 8.9 (Afanas'ev and Stesmans, 2000), and MgO's barriers on GaN are 2.3 eV for holes and 0.1 for electrons, against a measured 1.2 and 2.8 (Supardan and colleagues, 2019)."], "against_photoemission": "This very pair wasn't compared. In the check's La₂O₃ on GaN, the barrier for holes is 0.97 eV below one group's measured value. In the check's SiO₂ on GaN, the barrier for holes is within 0.1 eV of the median of 2 series of measurements (whose values span 1.2 eV). Nitrogen moves the valence edge, and this design may miss by another amount.", "quench_ps": 13.8, "partly_crystallised": false, "strongest_bragg_peak_of_the_cations": 0.184, "barriers_ev": {"electrons": 1.518, "holes": 0.291}, "r2scan_gap_at_one_k_point_ev": 2.051, "largest_force_left_ev_angstrom": 0.145, "structure_from_learned_potential": {"lattice_angstrom": [[9.567, 5.524, 0.0], [-9.567, 5.524, 0.0], [0.0, 0.0, 47.454]], "sites_fractional": [["Ga", 0.0063, 0.4974, 0.5926], ["Ga", 0.1669, 0.8305, 0.5915], ["Ga", 0.9987, 0.9956, 0.5829], ["Ga", 0.1689, 0.3299, 0.59], ["Ga", 0.3358, 0.6644, 0.5921], ["Ga", 0.3313, 0.1608, 0.593], ["Ga", 0.501, 0.4952, 0.5915], ["Ga", 0.6645, 0.8263, 0.5892], ["Ga", 0.5014, 0.9966, 0.5934], ["Ga", 0.6701, 0.3297, 0.5932], ["Ga", 0.8338, 0.6641, 0.589], ["Ga", 0.8358, 0.1623, 0.5925], ["N", 0.169, 0.6648, 0.5777], ["N", 0.334, 0.9964, 0.5788], ["N", 0.1675, 0.1622, 0.577], ["N", 0.3376, 0.4998, 0.5774], ["N", 0.4995, 0.8312, 0.5781], ["N", 0.5002, 0.327, 0.5792], ["N", 0.6655, 0.661, 0.5759], ["N", 0.8313, 0.9948, 0.5771], ["N", 0.668, 0.1622, 0.5787], ["N", 0.8375, 0.4964, 0.5789], ["N", 0.0032, 0.8313, 0.5761], ["N", 0.0004, 0.3298, 0.5776], ["Ga", 0.1669, 0.6659, 0.5368], ["Ga", 0.3338, 0.9996, 0.5373], ["Ga", 0.1692, 0.1683, 0.5355], ["Ga", 0.3348, 0.5013, 0.5366], ["Ga", 0.4987, 0.8331, 0.5368], ["Ga", 0.5005, 0.3327, 0.5374], ["Ga", 0.6659, 0.6655, 0.5357], ["Ga", 0.8312, 0.9999, 0.5354], ["Ga", 0.6664, 0.1659, 0.5374], ["Ga", 0.8339, 0.4983, 0.537], ["Ga", 0.0009, 0.8314, 0.535], ["Ga", 0.9997, 0.3333, 0.5367], ["N", 0.0, 0.5, 0.523], ["N", 0.1667, 0.8333, 0.523], ["N", 0.0, 0.0, 0.523], ["N", 0.1667, 0.3333, 0.523], ["N", 0.3333, 0.6667, 0.523], ["N", 0.3333, 0.1667, 0.523], ["N", 0.5, 0.5, 0.523], ["N", 0.6667, 0.8333, 0.523], ["N", 0.5, 0.0, 0.523], ["N", 0.6667, 0.3333, 0.523], ["N", 0.8333, 0.6667, 0.523], ["N", 0.8333, 0.1667, 0.523], ["Ga", 0.0, 0.5, 0.4818], ["Ga", 0.1667, 0.8333, 0.4818], ["Ga", 0.0, 0.0, 0.4818], ["Ga", 0.1667, 0.3333, 0.4818], ["Ga", 0.3333, 0.6667, 0.4818], ["Ga", 0.3333, 0.1667, 0.4818], ["Ga", 0.5, 0.5, 0.4818], ["Ga", 0.6667, 0.8333, 0.4818], ["Ga", 0.5, 0.0, 0.4818], ["Ga", 0.6667, 0.3333, 0.4818], ["Ga", 0.8333, 0.6667, 0.4818], ["Ga", 0.8333, 0.1667, 0.4818], ["N", 0.1667, 0.6667, 0.4683], ["N", 0.3333, 1.0, 0.4683], ["N", 0.1667, 0.1667, 0.4683], ["N", 0.3333, 0.5, 0.4683], ["N", 0.5, 0.8333, 0.4683], ["N", 0.5, 0.3333, 0.4683], ["N", 0.6667, 0.6667, 0.4683], ["N", 0.8333, 1.0, 0.4683], ["N", 0.6667, 0.1667, 0.4683], ["N", 0.8333, 0.5, 0.4683], ["N", 0.0, 0.8333, 0.4683], ["N", 1.0, 0.3333, 0.4683], ["Ga", 0.1667, 0.6667, 0.4271], ["Ga", 0.3333, 1.0, 0.4271], ["Ga", 0.1667, 0.1667, 0.4271], ["Ga", 0.3333, 0.5, 0.4271], ["Ga", 0.5, 0.8333, 0.4271], ["Ga", 0.5, 0.3333, 0.4271], ["Ga", 0.6667, 0.6667, 0.4271], ["Ga", 0.8333, 1.0, 0.4271], ["Ga", 0.6667, 0.1667, 0.4271], ["Ga", 0.8333, 0.5, 0.4271], ["Ga", 0.0, 0.8333, 0.4271], ["Ga", 1.0, 0.3333, 0.4271], ["N", 0.0, 0.5, 0.4136], ["N", 0.1667, 0.8333, 0.4136], ["N", 0.0, 0.0, 0.4136], ["N", 0.1667, 0.3333, 0.4136], ["N", 0.3333, 0.6667, 0.4136], ["N", 0.3333, 0.1667, 0.4136], ["N", 0.5, 0.5, 0.4136], ["N", 0.6667, 0.8333, 0.4136], ["N", 0.5, 0.0, 0.4136], ["N", 0.6667, 0.3333, 0.4136], ["N", 0.8333, 0.6667, 0.4136], ["N", 0.8333, 0.1667, 0.4136], ["Ga", 0.0, 0.5, 0.3723], ["Ga", 0.1667, 0.8333, 0.3723], ["Ga", 0.0, 0.0, 0.3723], ["Ga", 0.1667, 0.3333, 0.3723], ["Ga", 0.3333, 0.6667, 0.3723], ["Ga", 0.3333, 0.1667, 0.3723], ["Ga", 0.5, 0.5, 0.3723], ["Ga", 0.6667, 0.8333, 0.3723], ["Ga", 0.5, 0.0, 0.3723], ["Ga", 0.6667, 0.3333, 0.3723], ["Ga", 0.8333, 0.6667, 0.3723], ["Ga", 0.8333, 0.1667, 0.3723], ["N", 0.1667, 0.6667, 0.3588], ["N", 0.3333, 1.0, 0.3588], ["N", 0.1667, 0.1667, 0.3588], ["N", 0.3333, 0.5, 0.3588], ["N", 0.5, 0.8333, 0.3588], ["N", 0.5, 0.3333, 0.3588], ["N", 0.6667, 0.6667, 0.3588], ["N", 0.8333, 1.0, 0.3588], ["N", 0.6667, 0.1667, 0.3588], ["N", 0.8333, 0.5, 0.3588], ["N", 0.0, 0.8333, 0.3588], ["N", 1.0, 0.3333, 0.3588], ["H", 0.3333, 1.0, 0.3374], ["H", 0.1667, 0.1667, 0.3374], ["H", 0.3333, 0.5, 0.3374], ["H", 0.5, 0.8333, 0.3374], ["H", 0.6667, 0.6667, 0.3374], ["H", 0.6667, 0.1667, 0.3374], ["H", 0.8333, 0.5, 0.3374], ["H", 0.0, 0.8333, 0.3374], ["H", 1.0, 0.3333, 0.3374], ["Ga", 0.004, 0.5048, 0.9994], ["Ga", 0.1621, 0.8278, 0.0008], ["Ga", 0.0001, 0.9998, 0.0006], ["Ga", 0.1655, 0.3338, 0.9988], ["Ga", 0.333, 0.6699, 0.9986], ["Ga", 0.3289, 0.1629, 0.0011], ["Ga", 0.4964, 0.5007, 0.9985], ["Ga", 0.6655, 0.8398, 0.9979], ["Ga", 0.4993, 0.9963, 0.0068], ["Ga", 0.6656, 0.3362, 0.0034], ["Ga", 0.8311, 0.6681, 0.0012], ["Ga", 0.8386, 0.1736, 0.9991], ["N", 0.1681, 0.6678, 0.0145], ["N", 0.332, 0.9974, 0.0138], ["N", 0.1651, 0.1665, 0.0139], ["N", 0.3323, 0.5025, 0.0125], ["N", 0.4991, 0.8312, 0.0151], ["N", 0.4945, 0.3307, 0.0142], ["N", 0.6639, 0.6713, 0.0128], ["N", 0.8355, 0.0048, 0.0123], ["N", 0.6673, 0.1665, 0.0128], ["N", 0.836, 0.5026, 0.0142], ["N", 0.9979, 0.833, 0.0143], ["N", 1.0, 0.3366, 0.0141], ["Ga", 0.1671, 0.6663, 0.0549], ["Ga", 0.3316, 0.9996, 0.0556], ["Ga", 0.166, 0.1672, 0.0548], ["Ga", 0.3332, 0.5003, 0.0539], ["Ga", 0.4997, 0.8306, 0.0557], ["Ga", 0.4985, 0.3335, 0.0551], ["Ga", 0.6658, 0.6672, 0.0541], ["Ga", 0.8335, 0.0004, 0.0541], ["Ga", 0.6688, 0.1677, 0.0555], ["Ga", 0.8356, 0.5015, 0.0551], ["Ga", 0.9995, 0.8332, 0.0551], ["Ga", 0.0007, 0.3343, 0.0546], ["N", 0.0, 0.5, 0.0682], ["N", 0.1667, 0.8333, 0.0682], ["N", 0.0, 0.0, 0.0682], ["N", 0.1667, 0.3333, 0.0682], ["N", 0.3333, 0.6667, 0.0682], ["N", 0.3333, 0.1667, 0.0682], ["N", 0.5, 0.5, 0.0682], ["N", 0.6667, 0.8333, 0.0682], ["N", 0.5, 0.0, 0.0682], ["N", 0.6667, 0.3333, 0.0682], ["N", 0.8333, 0.6667, 0.0682], ["N", 0.8333, 0.1667, 0.0682], ["Ga", 0.0, 0.5, 0.1095], ["Ga", 0.1667, 0.8333, 0.1095], ["Ga", 0.0, 0.0, 0.1095], ["Ga", 0.1667, 0.3333, 0.1095], ["Ga", 0.3333, 0.6667, 0.1095], ["Ga", 0.3333, 0.1667, 0.1095], ["Ga", 0.5, 0.5, 0.1095], ["Ga", 0.6667, 0.8333, 0.1095], ["Ga", 0.5, 0.0, 0.1095], ["Ga", 0.6667, 0.3333, 0.1095], ["Ga", 0.8333, 0.6667, 0.1095], ["Ga", 0.8333, 0.1667, 0.1095], ["N", 0.1667, 0.6667, 0.123], ["N", 0.3333, 1.0, 0.123], ["N", 0.1667, 0.1667, 0.123], ["N", 0.3333, 0.5, 0.123], ["N", 0.5, 0.8333, 0.123], ["N", 0.5, 0.3333, 0.123], ["N", 0.6667, 0.6667, 0.123], ["N", 0.8333, 1.0, 0.123], ["N", 0.6667, 0.1667, 0.123], ["N", 0.8333, 0.5, 0.123], ["N", 0.0, 0.8333, 0.123], ["N", 1.0, 0.3333, 0.123], ["Ga", 0.1667, 0.6667, 0.1642], ["Ga", 0.3333, 1.0, 0.1642], ["Ga", 0.1667, 0.1667, 0.1642], ["Ga", 0.3333, 0.5, 0.1642], ["Ga", 0.5, 0.8333, 0.1642], ["Ga", 0.5, 0.3333, 0.1642], ["Ga", 0.6667, 0.6667, 0.1642], ["Ga", 0.8333, 1.0, 0.1642], ["Ga", 0.6667, 0.1667, 0.1642], ["Ga", 0.8333, 0.5, 0.1642], ["Ga", 0.0, 0.8333, 0.1642], ["Ga", 1.0, 0.3333, 0.1642], ["N", 0.0, 0.5, 0.1777], ["N", 0.1667, 0.8333, 0.1777], ["N", 0.0, 0.0, 0.1777], ["N", 0.1667, 0.3333, 0.1777], ["N", 0.3333, 0.6667, 0.1777], ["N", 0.3333, 0.1667, 0.1777], ["N", 0.5, 0.5, 0.1777], ["N", 0.6667, 0.8333, 0.1777], ["N", 0.5, 0.0, 0.1777], ["N", 0.6667, 0.3333, 0.1777], ["N", 0.8333, 0.6667, 0.1777], ["N", 0.8333, 0.1667, 0.1777], ["Ga", 0.0, 0.5, 0.2189], ["Ga", 0.1667, 0.8333, 0.2189], ["Ga", 0.0, 0.0, 0.2189], ["Ga", 0.1667, 0.3333, 0.2189], ["Ga", 0.3333, 0.6667, 0.2189], ["Ga", 0.3333, 0.1667, 0.2189], ["Ga", 0.5, 0.5, 0.2189], ["Ga", 0.6667, 0.8333, 0.2189], ["Ga", 0.5, 0.0, 0.2189], ["Ga", 0.6667, 0.3333, 0.2189], ["Ga", 0.8333, 0.6667, 0.2189], ["Ga", 0.8333, 0.1667, 0.2189], ["N", 0.1667, 0.6667, 0.2324], ["N", 0.3333, 1.0, 0.2324], ["N", 0.1667, 0.1667, 0.2324], ["N", 0.3333, 0.5, 0.2324], ["N", 0.5, 0.8333, 0.2324], ["N", 0.5, 0.3333, 0.2324], ["N", 0.6667, 0.6667, 0.2324], ["N", 0.8333, 1.0, 0.2324], ["N", 0.6667, 0.1667, 0.2324], ["N", 0.8333, 0.5, 0.2324], ["N", 0.0, 0.8333, 0.2324], ["N", 1.0, 0.3333, 0.2324], ["H", 0.3333, 1.0, 0.2539], ["H", 0.1667, 0.1667, 0.2539], ["H", 0.3333, 0.5, 0.2539], ["H", 0.5, 0.8333, 0.2539], ["H", 0.6667, 0.6667, 0.2539], ["H", 0.6667, 0.1667, 0.2539], ["H", 0.8333, 0.5, 0.2539], ["H", 0.0, 0.8333, 0.2539], ["H", 1.0, 0.3333, 0.2539], ["O", 0.2924, 0.0997, 0.8569], ["Si", 0.9794, 0.785, 0.6461], ["Si", 0.2275, 0.46, 0.8106], ["Si", 0.7022, 0.157, 0.8635], ["Si", 0.7191, 0.5125, 0.7517], ["O", 0.4955, 0.985, 0.6324], ["O", 0.3837, 0.5024, 0.8251], ["N", 0.1454, 0.3184, 0.9597], ["Si", 0.0256, 0.3592, 0.9484], ["O", 0.0832, 0.0682, 0.7154], ["O", 0.1808, 0.4401, 0.6772], ["La", 0.5209, 0.8363, 0.6647], ["O", 0.8328, 0.8331, 0.8983], ["O", 0.23, 0.6032, 0.8027], ["Si", 0.0347, 0.6673, 0.6971], ["La", 0.9343, 0.693, 0.9175], ["La", 0.4431, 0.8678, 0.7981], ["O", 0.7248, 0.9636, 0.6925], ["O", 0.8512, 0.1513, 0.6303], ["Si", 0.66, 0.4922, 0.9517], ["O", 0.449, 0.5366, 0.7479], ["N", 0.341, 0.7232, 0.9598], ["O", 0.8641, 0.2248, 0.9597], ["N", 0.5855, 0.6489, 0.868], ["N", 0.524, 0.2926, 0.8241], ["La", 0.5208, 0.4856, 0.7029], ["N", 0.0474, 0.503, 0.6343], ["O", 0.4688, 0.2179, 0.9074], ["N", 0.3791, 0.6919, 0.8615], ["O", 0.3625, 0.2287, 0.6911], ["N", 0.8093, 0.2004, 0.8356], ["Si", 0.4577, 0.6582, 0.8896], ["N", 0.188, 0.6918, 0.6808], ["La", 0.7966, 0.8258, 0.7916], ["N", 0.9716, 0.1042, 0.8067], ["N", 0.1929, 0.3384, 0.6286], ["O", 0.7143, 0.2825, 0.7021], ["O", 0.4576, 0.669, 0.7032], ["Si", 0.1481, 0.9695, 0.95], ["O", 0.5964, 0.0706, 0.7767], ["La", 0.3471, 0.9675, 0.8947], ["O", 0.0071, 0.3417, 0.9142], ["Si", 0.1618, 0.5421, 0.7], ["La", 0.0833, 0.6025, 0.7644], ["La", 0.7161, 0.2826, 0.7958], ["N", 0.831, 0.4493, 0.7529], ["O", 0.5439, 0.5178, 0.6299], ["N", 0.6519, 0.894, 0.961], ["O", 0.0638, 0.9028, 0.8043], ["Si", 0.7683, 0.7413, 0.8694], ["N", 0.5059, 0.4777, 0.9593], ["O", 0.6688, 0.3567, 0.9649], ["Si", 0.4286, 0.1287, 0.8369], ["Si", 0.1786, 0.6866, 0.9464], ["O", 0.8182, 0.6254, 0.8706], ["O", 0.9591, 0.3415, 0.7911], ["O", 0.701, 0.4847, 0.9191], ["La", 0.8515, 0.3051, 0.6579], ["O", 0.3115, 0.1448, 0.6316], ["O", 0.2498, 0.1064, 0.7694], ["O", 0.3404, 0.503, 0.9007], ["O", 0.7305, 0.0814, 0.8912], ["La", 0.6395, 0.0297, 0.7289], ["Si", 0.1695, 0.6787, 0.644], ["La", 0.6725, 0.2271, 0.9257], ["Si", 0.4025, 0.6453, 0.7358], ["O", 0.2336, 0.8564, 0.7702], ["N", 0.31, 0.6532, 0.6338], ["O", 0.4714, 0.7918, 0.7532], ["O", 0.6697, 0.6793, 0.6733], ["O", 0.3386, 0.0112, 0.8116], ["N", 0.0451, 0.5206, 0.9594], ["Si", 0.4839, 0.659, 0.8401], ["Si", 0.8448, 0.3641, 0.724], ["O", 0.5236, 0.7738, 0.914], ["O", 0.219, 0.3602, 0.7853], ["N", 0.2236, 0.5614, 0.7329], ["N", 0.8326, 0.7027, 0.6271], ["O", 0.4909, 0.9783, 0.933], ["Si", 0.6744, 0.6685, 0.6393], ["La", 0.1623, 0.1736, 0.6629], ["O", 0.8288, 0.9472, 0.7515], ["O", 0.5647, 0.3716, 0.7457], ["N", 0.1578, 0.6921, 0.9104], ["N", 0.5247, 0.0686, 0.8541], ["La", 0.8552, 0.8597, 0.7049], ["N", 0.1262, 0.7945, 0.6312], ["Si", 0.1915, 0.4745, 0.6413], ["O", 0.8012, 0.6378, 0.9622], ["La", 0.2638, 0.0179, 0.7221], ["O", 0.7366, 0.3096, 0.8785], ["O", 0.283, 0.1128, 0.9626], ["O", 0.6839, 0.3169, 0.6321], ["La", 0.3211, 0.3167, 0.9318], ["O", 0.8385, 0.8443, 0.8427], ["La", 0.0322, 0.175, 0.7557], ["Si", 0.9524, 0.2401, 0.8172], ["O", 0.0046, 0.9708, 0.9608], ["O", 0.7415, 0.6233, 0.727], ["O", 0.0644, 0.768, 0.7237], ["La", 0.0591, 0.039, 0.8427], ["O", 0.7112, 0.5709, 0.7831], ["N", 0.9854, 0.4944, 0.7053], ["O", 0.1079, 0.36, 0.8349], ["O", 0.0073, 0.9313, 0.6599], ["La", 0.1379, 0.5104, 0.8812], ["La", 0.5946, 0.4028, 0.8718], ["La", 0.4884, 0.1592, 0.6595], ["O", 0.5745, 0.7624, 0.8148], ["La", 0.438, 0.3758, 0.7843], ["O", 0.8812, 0.2439, 0.7337], ["La", 0.8306, 0.0055, 0.9274], ["Si", 0.4974, 0.8385, 0.9439], ["N", 0.1415, 0.8164, 0.9606], ["Si", 0.2129, 0.9692, 0.7884], ["O", 0.4508, 0.0007, 0.6988], ["O", 0.6463, 0.7944, 0.6279], ["O", 0.145, 0.9749, 0.9158], ["O", 0.9344, 0.6818, 0.6747]]}, "structure_after_r2scan": {"lattice_angstrom": [[9.567, 5.524, 0.0], [-9.567, 5.524, 0.0], [0.0, 0.0, 47.454]], "sites_fractional": [["Ga", 0.006, 0.4987, 0.5927], ["Ga", 0.1662, 0.8316, 0.5912], ["Ga", 0.9984, 0.9968, 0.5838], ["Ga", 0.1692, 0.3319, 0.5903], ["Ga", 0.3354, 0.666, 0.5922], ["Ga", 0.3317, 0.1622, 0.5932], ["Ga", 0.5016, 0.4968, 0.5916], ["Ga", 0.6638, 0.8274, 0.5892], ["Ga", 0.5017, 0.999, 0.5934], ["Ga", 0.6713, 0.3315, 0.5934], ["Ga", 0.8332, 0.6659, 0.589], ["Ga", 0.8359, 0.1639, 0.5924], ["N", 0.1689, 0.666, 0.5775], ["N", 0.334, 0.9978, 0.5787], ["N", 0.1676, 0.1636, 0.5772], ["N", 0.3384, 0.5017, 0.5775], ["N", 0.4991, 0.8328, 0.578], ["N", 0.501, 0.3285, 0.5792], ["N", 0.6653, 0.6625, 0.5757], ["N", 0.8309, 0.9956, 0.5771], ["N", 0.6684, 0.164, 0.5785], ["N", 0.8378, 0.4985, 0.5788], ["N", 0.0028, 0.8329, 0.5759], ["N", 0.0007, 0.3315, 0.5774], ["Ga", 0.1669, 0.666, 0.5368], ["Ga", 0.334, 0.9999, 0.5374], ["Ga", 0.169, 0.1683, 0.5358], ["Ga", 0.335, 0.5015, 0.5368], ["Ga", 0.4986, 0.8334, 0.537], ["Ga", 0.5007, 0.3328, 0.5376], ["Ga", 0.6657, 0.6656, 0.5358], ["Ga", 0.8313, 1.0, 0.5357], ["Ga", 0.6664, 0.1661, 0.5375], ["Ga", 0.834, 0.4985, 0.5372], ["Ga", 0.0008, 0.8319, 0.5352], ["Ga", 0.9997, 0.3335, 0.5369], ["N", 0.0, 0.5, 0.523], ["N", 0.1667, 0.8333, 0.523], ["N", 0.0, 0.0, 0.523], ["N", 0.1667, 0.3333, 0.523], ["N", 0.3333, 0.6667, 0.523], ["N", 0.3333, 0.1667, 0.523], ["N", 0.5, 0.5, 0.523], ["N", 0.6667, 0.8333, 0.523], ["N", 0.5, 0.0, 0.523], ["N", 0.6667, 0.3333, 0.523], ["N", 0.8333, 0.6667, 0.523], ["N", 0.8333, 0.1667, 0.523], ["Ga", 0.0, 0.5, 0.4818], ["Ga", 0.1667, 0.8333, 0.4818], ["Ga", 0.0, 0.0, 0.4818], ["Ga", 0.1667, 0.3333, 0.4818], ["Ga", 0.3333, 0.6667, 0.4818], ["Ga", 0.3333, 0.1667, 0.4818], ["Ga", 0.5, 0.5, 0.4818], ["Ga", 0.6667, 0.8333, 0.4818], ["Ga", 0.5, 0.0, 0.4818], ["Ga", 0.6667, 0.3333, 0.4818], ["Ga", 0.8333, 0.6667, 0.4818], ["Ga", 0.8333, 0.1667, 0.4818], ["N", 0.1667, 0.6667, 0.4683], ["N", 0.3333, 1.0, 0.4683], ["N", 0.1667, 0.1667, 0.4683], ["N", 0.3333, 0.5, 0.4683], ["N", 0.5, 0.8333, 0.4683], ["N", 0.5, 0.3333, 0.4683], ["N", 0.6667, 0.6667, 0.4683], ["N", 0.8333, 1.0, 0.4683], ["N", 0.6667, 0.1667, 0.4683], ["N", 0.8333, 0.5, 0.4683], ["N", 0.0, 0.8333, 0.4683], ["N", 1.0, 0.3333, 0.4683], ["Ga", 0.1667, 0.6667, 0.4271], ["Ga", 0.3333, 1.0, 0.4271], ["Ga", 0.1667, 0.1667, 0.4271], ["Ga", 0.3333, 0.5, 0.4271], ["Ga", 0.5, 0.8333, 0.4271], ["Ga", 0.5, 0.3333, 0.4271], ["Ga", 0.6667, 0.6667, 0.4271], ["Ga", 0.8333, 1.0, 0.4271], ["Ga", 0.6667, 0.1667, 0.4271], ["Ga", 0.8333, 0.5, 0.4271], ["Ga", 0.0, 0.8333, 0.4271], ["Ga", 1.0, 0.3333, 0.4271], ["N", 0.0, 0.5, 0.4136], ["N", 0.1667, 0.8333, 0.4136], ["N", 0.0, 0.0, 0.4136], ["N", 0.1667, 0.3333, 0.4136], ["N", 0.3333, 0.6667, 0.4136], ["N", 0.3333, 0.1667, 0.4136], ["N", 0.5, 0.5, 0.4136], ["N", 0.6667, 0.8333, 0.4136], ["N", 0.5, 0.0, 0.4136], ["N", 0.6667, 0.3333, 0.4136], ["N", 0.8333, 0.6667, 0.4136], ["N", 0.8333, 0.1667, 0.4136], ["Ga", 0.0, 0.5, 0.3723], ["Ga", 0.1667, 0.8333, 0.3723], ["Ga", 0.0, 0.0, 0.3723], ["Ga", 0.1667, 0.3333, 0.3723], ["Ga", 0.3333, 0.6667, 0.3723], ["Ga", 0.3333, 0.1667, 0.3723], ["Ga", 0.5, 0.5, 0.3723], ["Ga", 0.6667, 0.8333, 0.3723], ["Ga", 0.5, 0.0, 0.3723], ["Ga", 0.6667, 0.3333, 0.3723], ["Ga", 0.8333, 0.6667, 0.3723], ["Ga", 0.8333, 0.1667, 0.3723], ["N", 0.1667, 0.6667, 0.3588], ["N", 0.3333, 1.0, 0.3588], ["N", 0.1667, 0.1667, 0.3588], ["N", 0.3333, 0.5, 0.3588], ["N", 0.5, 0.8333, 0.3588], ["N", 0.5, 0.3333, 0.3588], ["N", 0.6667, 0.6667, 0.3588], ["N", 0.8333, 1.0, 0.3588], ["N", 0.6667, 0.1667, 0.3588], ["N", 0.8333, 0.5, 0.3588], ["N", 0.0, 0.8333, 0.3588], ["N", 1.0, 0.3333, 0.3588], ["H", 0.3333, 1.0, 0.3374], ["H", 0.1667, 0.1667, 0.3374], ["H", 0.3333, 0.5, 0.3374], ["H", 0.5, 0.8333, 0.3374], ["H", 0.6667, 0.6667, 0.3374], ["H", 0.6667, 0.1667, 0.3374], ["H", 0.8333, 0.5, 0.3374], ["H", 0.0, 0.8333, 0.3374], ["H", 1.0, 0.3333, 0.3374], ["Ga", 0.0033, 0.504, 0.9988], ["Ga", 0.1611, 0.8269, 0.0005], ["Ga", 0.9996, 0.9998, 0.0002], ["Ga", 0.1647, 0.333, 0.999], ["Ga", 0.3318, 0.6694, 0.9983], ["Ga", 0.3283, 0.162, 0.001], ["Ga", 0.4961, 0.501, 0.9985], ["Ga", 0.6641, 0.8399, 0.9979], ["Ga", 0.4991, 0.9956, 0.0058], ["Ga", 0.6653, 0.3367, 0.0034], ["Ga", 0.8308, 0.6685, 0.0011], ["Ga", 0.8379, 0.1737, 0.9986], ["N", 0.1669, 0.667, 0.0143], ["N", 0.3316, 0.9965, 0.0137], ["N", 0.1648, 0.1657, 0.0139], ["N", 0.3319, 0.5027, 0.0126], ["N", 0.4975, 0.8303, 0.015], ["N", 0.4939, 0.33, 0.0142], ["N", 0.664, 0.6716, 0.0129], ["N", 0.8353, 0.0051, 0.0122], ["N", 0.6669, 0.1666, 0.0126], ["N", 0.8361, 0.5032, 0.0141], ["N", 0.9976, 0.8333, 0.0142], ["N", 0.9989, 0.3364, 0.014], ["Ga", 0.1669, 0.6662, 0.0547], ["Ga", 0.3318, 0.9994, 0.0553], ["Ga", 0.1659, 0.1671, 0.0547], ["Ga", 0.3332, 0.5006, 0.0538], ["Ga", 0.4994, 0.8307, 0.0555], ["Ga", 0.4983, 0.3334, 0.0549], ["Ga", 0.6658, 0.6674, 0.054], ["Ga", 0.8337, 0.0006, 0.0539], ["Ga", 0.6685, 0.1675, 0.0552], ["Ga", 0.8358, 0.5017, 0.0549], ["Ga", 0.9994, 0.8333, 0.0549], ["Ga", 0.0005, 0.3344, 0.0544], ["N", 0.0, 0.5, 0.0682], ["N", 0.1667, 0.8333, 0.0682], ["N", 0.0, 0.0, 0.0682], ["N", 0.1667, 0.3333, 0.0682], ["N", 0.3333, 0.6667, 0.0682], ["N", 0.3333, 0.1667, 0.0682], ["N", 0.5, 0.5, 0.0682], ["N", 0.6667, 0.8333, 0.0682], ["N", 0.5, 0.0, 0.0682], ["N", 0.6667, 0.3333, 0.0682], ["N", 0.8333, 0.6667, 0.0682], ["N", 0.8333, 0.1667, 0.0682], ["Ga", 0.0, 0.5, 0.1095], ["Ga", 0.1667, 0.8333, 0.1095], ["Ga", 0.0, 0.0, 0.1095], ["Ga", 0.1667, 0.3333, 0.1095], ["Ga", 0.3333, 0.6667, 0.1095], ["Ga", 0.3333, 0.1667, 0.1095], ["Ga", 0.5, 0.5, 0.1095], ["Ga", 0.6667, 0.8333, 0.1095], ["Ga", 0.5, 0.0, 0.1095], ["Ga", 0.6667, 0.3333, 0.1095], ["Ga", 0.8333, 0.6667, 0.1095], ["Ga", 0.8333, 0.1667, 0.1095], ["N", 0.1667, 0.6667, 0.123], ["N", 0.3333, 1.0, 0.123], ["N", 0.1667, 0.1667, 0.123], ["N", 0.3333, 0.5, 0.123], ["N", 0.5, 0.8333, 0.123], ["N", 0.5, 0.3333, 0.123], ["N", 0.6667, 0.6667, 0.123], ["N", 0.8333, 1.0, 0.123], ["N", 0.6667, 0.1667, 0.123], ["N", 0.8333, 0.5, 0.123], ["N", 0.0, 0.8333, 0.123], ["N", 1.0, 0.3333, 0.123], ["Ga", 0.1667, 0.6667, 0.1642], ["Ga", 0.3333, 1.0, 0.1642], ["Ga", 0.1667, 0.1667, 0.1642], ["Ga", 0.3333, 0.5, 0.1642], ["Ga", 0.5, 0.8333, 0.1642], ["Ga", 0.5, 0.3333, 0.1642], ["Ga", 0.6667, 0.6667, 0.1642], ["Ga", 0.8333, 1.0, 0.1642], ["Ga", 0.6667, 0.1667, 0.1642], ["Ga", 0.8333, 0.5, 0.1642], ["Ga", 0.0, 0.8333, 0.1642], ["Ga", 1.0, 0.3333, 0.1642], ["N", 0.0, 0.5, 0.1777], ["N", 0.1667, 0.8333, 0.1777], ["N", 0.0, 0.0, 0.1777], ["N", 0.1667, 0.3333, 0.1777], ["N", 0.3333, 0.6667, 0.1777], ["N", 0.3333, 0.1667, 0.1777], ["N", 0.5, 0.5, 0.1777], ["N", 0.6667, 0.8333, 0.1777], ["N", 0.5, 0.0, 0.1777], ["N", 0.6667, 0.3333, 0.1777], ["N", 0.8333, 0.6667, 0.1777], ["N", 0.8333, 0.1667, 0.1777], ["Ga", 0.0, 0.5, 0.2189], ["Ga", 0.1667, 0.8333, 0.2189], ["Ga", 0.0, 0.0, 0.2189], ["Ga", 0.1667, 0.3333, 0.2189], ["Ga", 0.3333, 0.6667, 0.2189], ["Ga", 0.3333, 0.1667, 0.2189], ["Ga", 0.5, 0.5, 0.2189], ["Ga", 0.6667, 0.8333, 0.2189], ["Ga", 0.5, 0.0, 0.2189], ["Ga", 0.6667, 0.3333, 0.2189], ["Ga", 0.8333, 0.6667, 0.2189], ["Ga", 0.8333, 0.1667, 0.2189], ["N", 0.1667, 0.6667, 0.2324], ["N", 0.3333, 1.0, 0.2324], ["N", 0.1667, 0.1667, 0.2324], ["N", 0.3333, 0.5, 0.2324], ["N", 0.5, 0.8333, 0.2324], ["N", 0.5, 0.3333, 0.2324], ["N", 0.6667, 0.6667, 0.2324], ["N", 0.8333, 1.0, 0.2324], ["N", 0.6667, 0.1667, 0.2324], ["N", 0.8333, 0.5, 0.2324], ["N", 0.0, 0.8333, 0.2324], ["N", 1.0, 0.3333, 0.2324], ["H", 0.3333, 1.0, 0.2539], ["H", 0.1667, 0.1667, 0.2539], ["H", 0.3333, 0.5, 0.2539], ["H", 0.5, 0.8333, 0.2539], ["H", 0.6667, 0.6667, 0.2539], ["H", 0.6667, 0.1667, 0.2539], ["H", 0.8333, 0.5, 0.2539], ["H", 0.0, 0.8333, 0.2539], ["H", 1.0, 0.3333, 0.2539], ["O", 0.2898, 0.1012, 0.8575], ["Si", 0.9789, 0.7914, 0.6457], ["Si", 0.2279, 0.4702, 0.8104], ["Si", 0.6992, 0.1612, 0.8631], ["Si", 0.7196, 0.5201, 0.7522], ["O", 0.4973, 0.9928, 0.6322], ["O", 0.3837, 0.5123, 0.8248], ["N", 0.1465, 0.3191, 0.9601], ["Si", 0.0261, 0.3577, 0.948], ["O", 0.0854, 0.0767, 0.7144], ["O", 0.1776, 0.4454, 0.6772], ["La", 0.5192, 0.8417, 0.6648], ["O", 0.8364, 0.8427, 0.8965], ["O", 0.2295, 0.6133, 0.8029], ["Si", 0.0358, 0.6768, 0.697], ["La", 0.9323, 0.6983, 0.9171], ["La", 0.4439, 0.88, 0.7977], ["O", 0.7237, 0.9715, 0.6917], ["O", 0.8536, 0.1529, 0.63], ["Si", 0.6601, 0.4943, 0.9518], ["O", 0.4507, 0.547, 0.7481], ["N", 0.3381, 0.7212, 0.9594], ["O", 0.8636, 0.2245, 0.9591], ["N", 0.5868, 0.656, 0.8674], ["N", 0.5192, 0.2983, 0.8245], ["La", 0.5214, 0.4932, 0.7038], ["N", 0.0457, 0.5058, 0.6339], ["O", 0.4639, 0.2195, 0.9078], ["N", 0.3777, 0.6962, 0.8625], ["O", 0.3679, 0.2413, 0.6909], ["N", 0.8106, 0.2113, 0.8358], ["Si", 0.4593, 0.6612, 0.8896], ["N", 0.1872, 0.6981, 0.6804], ["La", 0.7913, 0.8286, 0.7905], ["N", 0.9703, 0.1114, 0.8064], ["N", 0.1921, 0.3429, 0.6288], ["O", 0.7153, 0.2929, 0.7013], ["O", 0.4561, 0.6758, 0.7031], ["Si", 0.1463, 0.9686, 0.9498], ["O", 0.5969, 0.0838, 0.7765], ["La", 0.3428, 0.9668, 0.8939], ["O", 0.0142, 0.3372, 0.9138], ["Si", 0.1615, 0.5502, 0.7], ["La", 0.0827, 0.6081, 0.7642], ["La", 0.7158, 0.2941, 0.7969], ["N", 0.8299, 0.4553, 0.7529], ["O", 0.5447, 0.5197, 0.6298], ["N", 0.6481, 0.8975, 0.9615], ["O", 0.0589, 0.9076, 0.8027], ["Si", 0.7686, 0.7447, 0.8683], ["N", 0.5056, 0.4786, 0.9596], ["O", 0.6706, 0.3597, 0.9649], ["Si", 0.4255, 0.1334, 0.8369], ["Si", 0.1755, 0.6855, 0.946], ["O", 0.8164, 0.6275, 0.8707], ["O", 0.959, 0.3478, 0.7907], ["O", 0.6986, 0.4872, 0.9191], ["La", 0.8544, 0.3043, 0.6585], ["O", 0.3132, 0.1484, 0.6317], ["O", 0.2499, 0.1155, 0.7693], ["O", 0.3461, 0.5031, 0.9003], ["O", 0.7277, 0.085, 0.8907], ["La", 0.6426, 0.038, 0.7292], ["Si", 0.1669, 0.6821, 0.6439], ["La", 0.6666, 0.2282, 0.9254], ["Si", 0.4022, 0.6539, 0.7358], ["O", 0.234, 0.8654, 0.7695], ["N", 0.3078, 0.6571, 0.6334], ["O", 0.4707, 0.8016, 0.7528], ["O", 0.6698, 0.684, 0.6733], ["O", 0.3334, 0.0169, 0.8117], ["N", 0.0432, 0.5183, 0.9588], ["Si", 0.4829, 0.6681, 0.8401], ["Si", 0.8443, 0.3728, 0.7237], ["O", 0.526, 0.7748, 0.9145], ["O", 0.2198, 0.3717, 0.7848], ["N", 0.224, 0.5699, 0.7327], ["N", 0.8312, 0.7075, 0.6268], ["O", 0.4867, 0.977, 0.9325], ["Si", 0.6729, 0.6715, 0.6395], ["La", 0.1659, 0.1796, 0.6634], ["O", 0.8268, 0.9549, 0.7507], ["O", 0.5642, 0.3812, 0.7458], ["N", 0.1544, 0.6926, 0.9101], ["N", 0.5228, 0.0712, 0.8529], ["La", 0.8571, 0.8691, 0.7047], ["N", 0.1237, 0.7971, 0.6305], ["Si", 0.1898, 0.4786, 0.6413], ["O", 0.8007, 0.6404, 0.9622], ["La", 0.2668, 0.0255, 0.7225], ["O", 0.729, 0.3107, 0.8787], ["O", 0.2815, 0.1116, 0.9626], ["O", 0.6908, 0.3221, 0.632], ["La", 0.321, 0.3187, 0.9319], ["O", 0.8358, 0.8411, 0.8409], ["La", 0.031, 0.1826, 0.7562], ["Si", 0.9523, 0.248, 0.8172], ["O", 0.003, 0.9711, 0.9605], ["O", 0.7444, 0.6344, 0.7281], ["O", 0.066, 0.7798, 0.7231], ["La", 0.0546, 0.0404, 0.8421], ["O", 0.7104, 0.5751, 0.7839], ["N", 0.9856, 0.5041, 0.7053], ["O", 0.108, 0.3706, 0.8346], ["O", 0.0071, 0.9399, 0.6581], ["La", 0.1384, 0.5118, 0.881], ["La", 0.5861, 0.405, 0.872], ["La", 0.4932, 0.169, 0.6601], ["O", 0.5719, 0.7724, 0.8149], ["La", 0.4363, 0.3822, 0.7844], ["O", 0.8835, 0.2529, 0.7322], ["La", 0.823, 0.0055, 0.9267], ["Si", 0.4943, 0.8387, 0.9439], ["N", 0.1394, 0.8154, 0.9603], ["Si", 0.2104, 0.9759, 0.7879], ["O", 0.4532, 0.01, 0.6986], ["O", 0.6407, 0.7942, 0.6277], ["O", 0.1421, 0.9721, 0.9157], ["O", 0.9357, 0.6925, 0.6746]]}, "definitions": "The barrier for holes is the channel's valence edge less the insulator's, and that for electrons is the insulator's conduction edge less the channel's. By our own rule, the glass's valence edge passes over one filled level for every 20 anions, which in oxides usually puts it 0.2 to 0.7 eV under the highest, and with nitrogen can put it further. Its conduction edge passes over up to as many empty levels that are spread over fewer than ten atoms.", "run_times": ["r²SCAN and HSE06 on the channel's crystal (4 atoms): 11 s on 16 vCPUs (Intel Xeon).", "melt, quench and vibrations of the glass with PET-MAD, 6 runs (106 atoms): 1,313 to 2,566 s each on 4 vCPUs (AMD EPYC, Intel Xeon).", "r²SCAN relaxation of the glass in the DFT code, 6 runs (106 atoms): 269 to 445 s each on 16 vCPUs (AMD EPYC, Intel Xeon).", "levels of the glass in the DFT code, once with HSE06 and twice with dielectric-dependent PBE0, 6 runs (106 atoms): 243 to 500 s each on 16 vCPUs (AMD EPYC, Intel Xeon).", "melt and quench of the insulator on the channel with PET-MAD, 10 runs (287 atoms): 1,179 to 2,441 s each on 16 vCPUs (AMD EPYC).", "r²SCAN relaxation of the stack in the DFT code, 10 runs (377 atoms): 474 to 2,913 s each on 16 vCPUs (AMD EPYC, Intel Xeon)."]}